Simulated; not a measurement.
{"material": "amorphous Zr₅₂Al₂₄Si₁₉Hf₅ oxynitride with 36% N", "nominal_atomic_percent": {"Al": 9.25, "Hf": 1.93, "N": 22.12, "O": 39.32, "Si": 7.33, "Zr": 20.05}, "how_its_cells_were_made": "The learned potential PET-MAD-S 1.6 cooled 6 melts of about 100 atoms (starting temperature 3600 to 4200 K) at 79 to 93 K/ps, with its pressure corrected to DFT's, to 45% of their starting temperature, and then to 300 K in a few ps. VASP, in r²SCAN+rVV10 without spin, then relaxed each glass's atoms and volume at 0 K. Springs kept the hot anions from pairing. So fast a quench leaves more disorder than a real glass has, and the composition may really crystallise or unmix.", "cell": "Number 3 of 6. One cell's values scatter about the glass's.", "atoms_in_the_cell": {"Al": 10, "Hf": 2, "N": 22, "O": 40, "Si": 7, "Zr": 20}, "structure": {"method": "A learned potential's quench, last relaxed in r²SCAN+rVV10 by our DFT code.", "cubic_cell_side_angstrom": 10.689, "positions_angstrom": {"Al": [[10.18, 0.01, 7.43], [6.31, 0.11, 5.0], [3.73, 5.3, 10.45], [5.25, 1.96, 9.88], [10.18, 8.3, 8.36], [8.76, 2.51, 4.73], [8.42, 10.1, 3.43], [6.31, 7.95, 5.0], [10.24, 2.91, 7.75], [4.29, 0.95, 7.14]], "Hf": [[6.06, 10.06, 0.68], [9.18, 9.14, 0.56]], "N": [[5.23, 1.32, 0.93], [10.31, 10.45, 3.29], [7.7, 1.11, 4.27], [8.6, 8.37, 2.38], [2.37, 0.93, 2.98], [9.68, 5.79, 5.2], [3.35, 7.13, 7.98], [6.86, 5.3, 8.31], [4.51, 7.93, 5.27], [6.19, 6.65, 3.62], [7.85, 5.27, 0.31], [10.64, 8.29, 4.9], [0.31, 5.3, 0.35], [0.34, 4.58, 8.32], [5.31, 6.26, 10.52], [5.92, 0.19, 6.74], [3.37, 6.72, 2.95], [10.27, 7.71, 10.1], [2.04, 1.56, 0.38], [2.62, 6.83, 0.16], [0.89, 7.71, 1.84], [3.04, 4.05, 0.92]], "O": [[6.76, 1.62, 8.97], [10.11, 2.91, 5.94], [8.94, 9.4, 7.6], [5.65, 3.69, 9.84], [7.84, 3.61, 3.38], [0.84, 1.96, 8.68], [7.97, 10.52, 10.14], [2.19, 3.8, 6.23], [0.56, 9.84, 8.55], [7.65, 3.64, 5.88], [10.16, 0.26, 0.5], [1.55, 6.1, 5.48], [0.19, 5.14, 2.98], [8.81, 3.47, 8.9], [10.18, 2.7, 3.39], [3.33, 1.27, 5.59], [9.18, 1.32, 7.94], [6.37, 8.04, 8.18], [8.86, 6.93, 8.1], [8.49, 5.88, 2.73], [5.03, 8.57, 1.47], [4.95, 2.73, 3.38], [10.38, 2.81, 0.61], [7.18, 6.82, 6.06], [7.93, 2.56, 1.03], [0.26, 0.14, 5.91], [4.53, 5.2, 5.06], [3.88, 1.46, 8.85], [7.44, 10.69, 2.02], [3.27, 10.08, 7.51], [0.62, 7.36, 7.32], [2.36, 3.78, 3.61], [4.81, 10.64, 3.96], [2.99, 4.47, 9.07], [2.96, 9.42, 10.48], [5.02, 2.82, 6.81], [2.21, 9.67, 4.63], [7.27, 9.32, 4.64], [7.33, 8.33, 0.16], [5.41, 9.89, 9.5]], "Si": [[6.45, 5.13, 9.98], [0.47, 9.88, 4.64], [4.52, 6.59, 4.17], [0.85, 6.96, 0.28], [3.24, 0.29, 4.26], [0.12, 6.9, 5.81], [7.28, 6.8, 7.69]], "Zr": [[2.07, 5.39, 7.54], [8.89, 1.67, 10.12], [7.03, 10.13, 8.2], [2.95, 8.33, 1.67], [2.07, 5.35, 2.19], [0.45, 1.23, 2.09], [4.37, 7.99, 9.47], [6.81, 3.29, 7.68], [6.71, 1.96, 2.57], [1.43, 3.43, 10.14], [7.7, 5.34, 4.61], [3.9, 3.35, 5.13], [10.08, 7.22, 3.18], [6.99, 6.95, 1.6], [3.52, 2.22, 1.79], [2.16, 0.3, 9.41], [2.95, 8.43, 6.46], [9.5, 5.47, 9.46], [9.21, 4.14, 1.78], [0.64, 4.13, 4.81]]}}, "density": {"method": "The volume that VASP's r²SCAN+rVV10 gave after the learned potential's quench.", "known_error": "It was 4% from the measured density (root mean square) in 45 oxide glasses and dense films.", "g_per_cm3": 4.89}, "thermal_conductivity": {"method": "Calculated by the harmonic theory of Allen and Feldman, in r²SCAN+rVV10 without spin, by our plane-wave PAW DFT code. That relaxed the cell's atoms again at its volume, to 0.003 eV/Å, and found its force constants by perturbation theory, at 500 eV and Γ. They were interpolated to 4×4×4 wavevectors, with the long-ranged forces of the Born charges. A mode's diffusivity sums its couplings to the others by the heat flux, and we gave that sum's delta function a Gaussian's standard deviation of 1.3 meV, which is four spacings of the lower half of the modes. The modes have Bose–Einstein statistics, and the structure is frozen at every temperature. Anharmonicity, the long free paths of sound waves, any electrons' heat and a film's interfaces are left out.", "known_error": "It usually reads low, and it failed its check on films. For about 55 bulk oxide glasses at room temperature, it gave a median 0.8 of the measured value, and 0.65 to 1.1 for eight in ten. About a quarter of those were measured as diffusivities, which we multiplied by our own heat capacities. For 19 oxide and nitride films the median was 0.8 too, but that range was 0.5 to 1.6, and it predicted the changes between one laboratory's films no better than assuming none. In–Zn and In–Ga–Zn oxides read 0.45 to 0.75, and no oxide of Hf or Zr could be checked. Other temperatures are nearly unchecked, and the cold values can be much lower still, as Si₃N₄'s was at 100 K.", "at_300_k_w_per_m_k": 0.99, "along_x_y_and_z_at_300_k_w_per_m_k": [0.942, 1.05, 0.979], "by_temperature_w_per_m_k": {"100 K": 0.444, "150 K": 0.647, "200 K": 0.799, "250 K": 0.909, "300 K": 0.99, "400 K": 1.09, "500 K": 1.15, "600 K": 1.19}}, "dielectric_response": {"method": "Perturbation theory in r²SCAN+rVV10 by our DFT code, on a shifted 2×2×2 mesh, with the ions' part from the harmonic modes at Γ. One soft mode can dominate that part in a cell.", "known_error": "These weren't themselves checked against measurements. In 356 oxide cells both constants were a median 2% above those of a method in VASP, whose static constant erred by about 25% against measured oxides. That one was 1.6 to 1.8 times too high for five of nine films with much La or Zr, and only 0.4 to 0.6 of the four highest measured constants, those of Nb₂O₅, SrTa₂O₆, LaLuO₃ and a bismuth borate.", "electronic_dielectric_constant": 4.81, "static_dielectric_constant": 18.2, "mean_born_charges_e": {"Al": 2.99, "Hf": 4.73, "N": -2.84, "O": -2.43, "Si": 3.37, "Zr": 4.83}}, "run_times": ["r²SCAN+rVV10 relaxation, perturbation theory with a field and Allen–Feldman sums in our DFT code (101 atoms): 458 s on 16 vCPUs (AMD EPYC)."]}